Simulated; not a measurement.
{"material": "amorphous SiO₂/largely crystalline HfO₂ with an oxide layer of 75% Te and 25% Sr", "family": "dipole layers between amorphous silica and largely crystalline hafnia", "design": {"dopant": "Sr", "codopant": "Te", "share": 75}, "added_cations_1e14_per_cm2": {"Sr": 1.81, "Te": 5.44}, "method": "Learned potentials made this structure. NEP89 quenched the two films, and PET-MAD relaxed them, and then, with every mass set to 25 u, melted the middle of the stack at 5000 K, held it at 3200 K for 4.5 ps, cooled it to 1400 K in 9 ps and then to 100 K, and relaxed it. r²SCAN in our DFT code at 500 eV (PAW, Γ point, dipole correction) then relaxed it for up to 12 steps, towards 0.12 eV/Å. Atoms tagged 0 stayed where the potentials put them, and those tagged 2 moved as one body. The undoped stacks' and crystalline oxides' values were calculated beforehand in our DFT code, with the same PAW files. A threshold shift is the vacuum step of a blank, which is the same stack with a layer of HfO₂, less this stack's.", "check_against_measurements": {"summary": "This method missed its check against measured shifts twice. At first, against the stack with no layer, only three of La, Al, Y, Mg and Sc had the right sign, where four were asked. The blank was brought in after that, and Ti, Ta, Sr and three lanthanides were tried, the last with Y standing in for them in the melt. Differences between layers were then 0.32 V off (root mean square), where 0.25 was allowed and predicting no change gives 0.44. Against the blank, ten of the 11 shifts were too negative, and two of the three measured as positive weren't reproduced. The most negative shift was about twice the largest reported for it, and for the four new elements with negative measured shifts, differences were no better than predicting none. So the check supports a large change's direction, and not its size. Most measured doses are unknown, and two values are inferred from abstracts. The other elements, and the gap, thickness and energy, are unchecked.", "properties": {"threshold shift": {"bar": "missed, with differences between layers 0.32 V off, where 0.25 was allowed and predicting no change gives 0.44, and two of three measured positive shifts not reproduced", "least_change_taken_as_resolved": "0.75 V"}}}, "limits": "There is no silicon channel, gate metal or fixed charge, and the layer was put at the interface by hand. The potentials have no explicit long-range electrostatics. PET-MAD's energies favour large dipoles more than r²SCAN's do, so it probably exaggerates differences between layers. The slab's free faces can set its gap. The melt's height is fixed by an assumed volume for each oxide, which the added thickness mostly repeats.", "zero_of_the_shifts": "The blank only adds HfO₂ to HfO₂, which should shift nothing, yet its vacuum step lies 0.26 ± 0.05 V from that of the stack with no layer, for an unknown cause. So the zero of these shifts is unsure by about that much, and those from the blank were mostly more negative than the measured ones.", "cells": 127, "threshold_shift_V": {"mean": -0.873, "standard_error": 0.079}, "added_thickness_angstrom": {"mean": 3.349, "standard_error": 0.028}, "slab_gap_r2SCAN_plus_HSE06_opening_eV": {"mean": 4.127, "standard_error": 0.051}, "energy_per_cation_from_crystalline_oxide_eV": {"mean": -0.597, "standard_error": 0.033}, "single_cells_shifts_V": [-0.54, -0.93, -0.1, -1.43, 0.18, -0.46, -2.77, -0.82, -0.88, -0.31, -1.76, -1.58, 0.23, -1.48, 0.25, -1.77, -1.45, -0.74, -0.83, -1.41, -1.39, -0.84, -0.9, -1.83, -1.45, -2.07, -1.98, -1.77, -1.08, -0.45, -0.71, -0.19, 1.02, -0.84, -1.07, -0.59, -1.34, -0.51, -0.06, -0.77, 0.04, -0.86, -0.35, -1.79, 0.02, -0.15, 0.46, 0.81, -0.58, -3.58, -1.53, -0.23, -1.33, 0.4, -0.43, -0.85, -1.09, -0.46, -1.59, -0.94, -1.22, -1.48, 0.36, 0.22, -0.29, -0.82, -0.27, -1.52, -0.59, -1.64, 0.58, 0.28, 0.4, 0.6, -1.62, -1.05, -2.14, -2.62, -0.55, -1.06, 0.3, -2.33, -1.36, -0.59, -0.54, -0.32, -0.7, -0.67, -1.21, -2.01, -2.07, 0.71, -0.49, -1.53, -0.37, -1.15, -0.03, -0.84, -1.79, -3.55, -3.29, -0.08, -0.31, -0.43, -1.86, -1.96, 0.3, -0.05, -1.36, -1.38, -1.77, -0.77, -0.59, 0.35, -0.62, -2.65, -0.67, -0.83, -0.8, -0.91, 0.07, -0.33, -0.66, -2.09, -1.79, -0.64, 0.56], "report": "Means over 127 cells, each ± its standard error. Learned potentials melted, quenched and relaxed them, and r²SCAN relaxed their middles further.\nLeft out: 1 because the gap was under 0.2 eV.\nThreshold shift from the blank: −0.87 ± 0.08 V. Single cells scatter by 0.90 V, with quartiles of −1.46, −0.82 and −0.31 V.\nThat is a dipole of −0.32 ± 0.03 D for each added cation, counted positive where the hafnia's side is positive.\nFrom the stack with no layer, the shift would be −0.61 ± 0.09 V. The check against measurements didn't settle which zero is better.\nFormal ionic charges on the same atoms, with no electronic screening, would give −7.87 ± 0.54 V from the blank.\nIn 3 of the cells, HSE06 at fixed atoms moves the shift by −0.03 ± 0.03 V. That isn't included.\nMeasured with Sr alone, in other stacks: the most negative of five caps of unknown dose (Kirsch et al., Applied Physics Letters, 2008), whose shifts were 0.25 to 0.6 V in size (Sivasubramani et al., VLSI Symposium 2007).\nNo measured shift was compared for Te.\nSr: effective coordination number 5.5, with Sr–O bonds of 2.53 Å. Of its oxygens, 34% also bind Si and 51% Hf. Its depths have a standard deviation of 2.1 Å.\nTe: effective coordination number 3.3, with Te–O bonds of 1.92 Å. Of its oxygens, 27% also bind Si and 53% Hf. Its depths have a standard deviation of 1.8 Å.\nAgainst the stack with no layer, Si–O–Si bridges change by +0.2 ± 0.2 a cell, and oxygens on just one Si by −0.1 ± 0.4. Against the blank, whose HfO₂ itself opens about two bridges, they change by +2.2 ± 0.2 and −4.2 ± 0.4.\nThickness added to the stack with no layer: +3.35 ± 0.03 Å. The melt was held 3.24 Å taller, by an assumed 44.7 Å³ for each added cation with its oxygen, so this thickness mostly repeats an input.\nGap of the whole slab: 4.13 ± 0.05 eV, against 5.09 in the blank. It is r²SCAN's mean of 3.06 eV, plus the 1.07 eV that HSE06 adds in 3 of the cells.\nIn r²SCAN the highest filled state lies 88% on O, 8% on Te, with 30% in the two unmelted outer layers. In r²SCAN the lowest empty state lies 48% on Te, 45% on O, with 2% in the two unmelted outer layers. A state's shares are as our DFT code divides it among the atoms, and another division would give other shares.\nEnergy to take in a cation from SrO (space group 225, relaxed in r²SCAN in VASP) and TeO₂ (space group 61, relaxed in r²SCAN in VASP): −0.60 ± 0.03 eV. It includes what the fast quench leaves in the glass.\nr²SCAN's root mean square force on the melted atoms was 0.29 eV/Å before it relaxed them. The largest force left in a cell has a median of 0.11 eV/Å, and is at most 2.25.", "run_times": ["melt and quench of 2 cells with the learned potential PET-MAD, 64 runs (166 atoms): 2,461 to 4,590 s each on 4 vCPUs (AMD EPYC, Intel Xeon).", "r²SCAN relaxation in our DFT code, 128 runs (166 atoms): 135 to 1,340 s each on 16 vCPUs (AMD EPYC, Intel Xeon).", "HSE06 single point in our DFT code, 3 runs (166 atoms): 553 to 999 s each on 16 vCPUs (AMD EPYC, Intel Xeon)."]}